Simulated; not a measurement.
{"formula": "MgAg7In4", "space_group": "P-1", "property": "plasma frequency and Fermi velocity", "method": {"name": "r²SCAN", "program": "The DFT code and BoltzTraP2 26.3.1", "known_error": "In our tests on 28 metals, its plasma frequencies missed the measured ones by 13% in the median and were mostly too high, most of all in the magnets Fe and FeSn, at 1.7 and 2.6 times the measured."}, "notes": ["BoltzTraP2 interpolated the bands from 3602 irreducible k-points. The sums over the Fermi surface are at 300 K, without spin–orbit coupling. The plasma frequency is Drude's, unscreened. All electrons are taken to have one mean free path λ, which isn't calculated. Correlations that make electrons heavier are left out."], "values": {"plasma_frequency_eV": 5.24, "rms_fermi_velocity_1e5_m_per_s": 9.5, "resistivity_times_mean_free_path_1e-16_ohm_m2": 18.4, "lowest_plasma_frequency_eV": 4.91, "highest_plasma_frequency_eV": 5.79, "resistivity_times_mean_free_path_along_best_axis_1e-16_ohm_m2": 15.6, "resistivity_times_mean_free_path_along_worst_axis_1e-16_ohm_m2": 21.0}, "structure": {"cell": {"a": 5.312, "b": 5.54, "c": 8.334, "alpha": 91.1, "beta": 99.41, "gamma": 95.4}, "sites": [["Mg", "1a", 0, 0, 0], ["Ag", "1c", 0, 0.5, 0], ["Ag", "2i", 0.2007, 0.2477, 0.3106], ["Ag", "2i", 0.2619, 0.8963, 0.5615], ["Ag", "2i", 0.4504, 0.7449, 0.9033], ["In", "2i", 0.1368, 0.3952, 0.6593], ["In", "2i", 0.3762, 0.777, 0.2329]], "relaxed_in": "r²SCAN", "starting_structure": "a calculated one from the Alexandria database"}, "ground_state": {"method": "r²SCAN", "program": "dft", "energy_above_hull_meV_per_atom": 67, "magnetic_order": "none"}, "notes_on_the_results": {"notes": ["The plasma frequency is 5.79 eV at 13° from [101], 4.98 at 16° from [1−1−1] and 4.91 at 18° from the normal to the ac plane, with a root mean square of 5.24. On their own k-mesh, these sums have 0.23 states per eV and atom at the Fermi level.", "The resistivity times λ is 15.6 × 10⁻¹⁶ Ω m² at 15° from [101], 19.4 at 11° from [10−1] and 21.0 at 2° from the normal to the ac plane, with a harmonic mean of 18.4."]}, "run_times": {"this_property": ["r²SCAN single point with band energies, 11 runs (12 atoms, 192 k-points): from 13 s (bands at 163 k-points) to 90 s (bands at 320 k-points) on 16 vCPUs, summing to 8.8 min.", "BoltzTraP2, band interpolation and Boltzmann transport, 3 runs (12 atoms): from 8 s (4 bands, 163 irreducible k-points) to 16 s (5 bands, 1,226 irreducible k-points) on 4 vCPUs (AMD EPYC), summing to 33 s.", "BoltzTraP2, band interpolation and Boltzmann transport (12 atoms, 5 bands, 3,602 irreducible k-points): 31 s on 32 vCPUs (AMD EPYC).", "Together these used 2.7 vCPU-hours."]}}